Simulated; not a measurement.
{"formula": "La3Pt4Ga2", "space_group": "C2/m", "property": "plasma frequency and Fermi velocity", "method": {"name": "r²SCAN", "program": "The DFT code and BoltzTraP2 26.3.1", "known_error": "In our tests on 28 metals, its plasma frequencies missed the measured ones by 13% in the median and were mostly too high, most of all in the magnets Fe and FeSn, at 1.7 and 2.6 times the measured."}, "notes": ["BoltzTraP2 interpolated the bands from 757 irreducible k-points. The sums over the Fermi surface are at 300 K, without spin–orbit coupling. The plasma frequency is Drude's, unscreened. All electrons are taken to have one mean free path λ, which isn't calculated. Correlations that make electrons heavier are left out."], "structure": {"cell": {"a": 10.575, "b": 4.37, "c": 8.799, "beta": 99.23}, "sites": [["La", "2a", 0, 0, 0], ["La", "4i", 0.3833, 0, 0.6182], ["Pt", "4i", 0.0899, 0, 0.6382], ["Pt", "4i", 0.283, 0, 0.9117], ["Ga", "4i", 0.3139, 0, 0.2126]], "relaxed_in": "r²SCAN", "starting_structure": "a calculated one from the Alexandria database"}, "values": {"plasma_frequency_eV": 3.42, "rms_fermi_velocity_1e5_m_per_s": 4.15, "resistivity_times_mean_free_path_1e-16_ohm_m2": 18.9, "lowest_plasma_frequency_eV": 2.57, "highest_plasma_frequency_eV": 4.23, "resistivity_times_mean_free_path_along_best_axis_1e-16_ohm_m2": 13.6, "resistivity_times_mean_free_path_along_worst_axis_1e-16_ohm_m2": 29.6}, "ground_state": {"method": "r²SCAN", "program": "dft", "energy_above_hull_meV_per_atom": 64, "magnetic_order": "none"}, "notes_on_the_results": {"notes": ["The plasma frequency is 4.23 eV along b, 3.27 normal to the ab plane and 2.57 along a, with a root mean square of 3.42. On their own k-mesh, these sums have 0.58 states per eV and atom at the Fermi level.", "The resistivity times λ is 13.6 × 10⁻¹⁶ Ω m² along b, 19.3 at 2° from the normal to the ab plane and 29.6 at 2° from a, with a harmonic mean of 18.9.", "The remaining notes are on the crystal's structure and ground state.", "Another structure of this formula, one from Alexandria in space group C2/m too but with its atoms arranged differently, lies 47 meV per atom below the crystal."]}, "run_times": {"this_property": ["r²SCAN single point with band energies, 5 runs (9 atoms, 240 k-points): from 15 s (bands at 124 k-points) to 37 s (bands at 319 k-points) on 16 vCPUs, summing to 1.9 min.", "BoltzTraP2, band interpolation and Boltzmann transport, 3 runs (9 atoms, 7 bands): from 4 s (124 irreducible k-points) to 6 s (757 irreducible k-points) on 4 vCPUs (AMD EPYC), summing to 14 s.", "Together these used 31 vCPU-minutes."]}}